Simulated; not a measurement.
{"formula": "La6Bi2ON", "space_group": "Fm-3m", "property": "electric field gradients and quadrupole couplings", "method": {"name": "r²SCAN+rVV10", "program": "dft", "known_error": "In our tests on 74 crystals, 83 quadrupole couplings of various elements lay typically 10% from the measured ones, and within 25% four times in five, though small ones can be far off."}, "notes": ["The gradients are for atoms at rest. Vzz is the tensor's principal value of largest size. A coupling is the size of eQVzz/h, for the isotope's tabulated quadrupole moment Q (Stone, IAEA, INDC(NDS)-0833, 2021).", "Spin–orbit coupling is left out, which can move the gradients at and beside Bi. In our tests it moved some heavy elements' by next to nothing, and Bi's in Bi₂Se₃ by over half."], "values": {"sites": {"La": {"Vzz_1e21_V_per_m2": -23.1, "asymmetry": 0.0, "Vzz_axis": "along ⟨100⟩ (along its bonds to N and O)", "isotope": "139La", "quadrupole_coupling_size_MHz": 115, "highest_NQR_line_MHz": 24.6}, "Bi": {"Vzz_1e21_V_per_m2": 0.0}, "O": {"Vzz_1e21_V_per_m2": 0.0}, "N": {"Vzz_1e21_V_per_m2": 0.0}}}, "structure": {"cell": {"a": 10.138}, "sites": [["La", "24e", 0.2516, 0, 0], ["Bi", "8c", 0.25, 0.25, 0.25], ["O", "4a", 0, 0, 0], ["N", "4b", 0.5, 0.5, 0.5]], "relaxed_in": "r²SCAN+rVV10", "starting_structure": "a calculated one from the Alexandria database"}, "ground_state": {"method": "r²SCAN+rVV10", "program": "dft", "energy_above_hull_meV_per_atom": 77, "magnetic_order": "none"}, "notes_on_the_results": {"notes": ["Among the atoms of La, Vzz lies along 3 different directions."]}, "run_times": {"this_property": ["r²SCAN+rVV10 single point with electric field gradients (10 atoms, 12×12×12 k-mesh): 10 s on 16 vCPUs (AMD EPYC).", "r²SCAN+rVV10 single point with electric field gradients (10 atoms, 9×9×9 k-mesh): 19 s on 4 vCPUs (AMD EPYC).", "Together these used 3.9 vCPU-minutes."]}}